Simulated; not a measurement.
{"formula": "NbCo2", "space_group": "P6_3/mmc", "property": "core-level shift in X-ray photoemission", "of": {"line": "Nb 3d", "reference": "niobium, in space group 229"}, "method": {"name": "r²SCAN without spin–orbit coupling, with a core electron lifted to the Fermi level on one atom in a supercell of 36 atoms, and the valence electrons relaxed (ΔSCF). Our own script subtracts the reference crystal's result", "program": "VASP 6.6.1", "known_error": "Our only tests on magnets were ten lines of Fe, Co, Ni, NiO, Co₃Sn₂S₂, CuBi₂O₄ and VN (to which r²SCAN gives moments), of which divalent Cu's lay 1.5 eV below the measured one, and the others from 0.7 below to 0.4 above, while in ionic oxides without moments most lines were about 1 eV too high."}, "notes": ["A positive shift is a higher binding energy than the reference's. The initial-state part is from the level's depth in the ground state, and the screening part is positive where the hole is screened less well than in the reference. Satellites, vibrations and surfaces are left out.", "The level's depth is from the crystal's own cell, and the screening part from two runs of the supercell with the same settings, with the hole and without. There the hole's atom is a species of its own, and the others may have softer PAW files.", "The reference was calculated at its measured structure.", "The remaining notes are on the crystal's structure and ground state.", "r²SCAN puts the magnetic metals Cr, Fe and Co too low in energy beside many of their compounds, so one that has been made can seem unstable, most of all where that element is among its competing phases.", "r²SCAN can give a metal moments that are too large, or that the real one lacks, and can choose the wrong order."], "values": {"binding_energy_from_the_fermi_level_eV": 202.8, "binding_energy_shift_eV": 0.5, "initial_state_part_eV": 0.57, "screening_part_eV": -0.07, "counted_from": "the Fermi level", "reference_counted_from": "the Fermi level"}, "structure": {"cell": {"a": 4.792, "c": 7.901}, "sites": [["Nb", "4f", "1/3", "2/3", 0.0598], ["Co", "2a", 0, 0, 0], ["Co", "6h", 0.8309, 0.6618, 0.25]], "relaxed_in": "r²SCAN", "starting_structure": "a calculated one from the Materials Project"}, "ground_state": {"method": "r²SCAN", "program": "our DFT code", "energy_above_hull_meV_per_atom": 17, "magnetic_order": "ferromagnetic"}, "notes_on_the_results": {"notes": ["The spins were started in the crystal's ferromagnetic order. The reference, niobium, is calculated with no moments allowed, so any shift includes what the moments themselves do. The calculated moment on Nb, if it is real, would split the line into a multiplet. That is left out, since the level is averaged over both spins, so a spectrum's tallest peak may lie elsewhere. The hole changes its atom's valence moment from 0.4 to 0.8 μB. A real line then has satellites, and this is the energy of its best screened part."]}, "run_times": {"this_property": ["VASP, r²SCAN ground state with its core levels, 2 runs: 19 s (1 atom, 23×23×23 k-mesh) and 11 min (12 atoms, 847 k-points, spin-polarised) on 16 vCPUs.", "VASP, r²SCAN ΔSCF core-level binding energy from a ground state and a core-hole run, 2 runs (4×4×4 k-mesh): 7.2 min (27 atoms) and 12 min (36 atoms, spin-polarised) on 16 vCPUs (AMD EPYC).", "Together these used 8.0 vCPU-hours.", "Its runs, timed or not, include those on its reference."]}}